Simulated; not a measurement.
{"formula": "CsNp2O7", "space_group": "Pm", "property": "altermagnetism and spin splitting", "method": {"name": "r²SCAN+U (U = 1 eV on Np)", "program": "dft", "known_error": "Its classing of a given order agreed with a second analysis for all 137 antiferromagnets in our tests, so it is as sure as the calculated order and structure."}, "notes": ["The values leave out spin–orbit coupling.", "The remaining notes are on the crystal's structure and ground state.", "The moments on neptunium are the spins alone, without the orbital moment, which opposes the spin and is usually as large or larger. The real moments on neptunium, and their order, may be quite different, or they may vanish.", "With spin–orbit coupling a gap in r²SCAN+U is usually too narrow, so it needn't be nearer the real one than the gap without.", "r²SCAN+U can choose the wrong magnetic order, or give one to a crystal that really has none.", "With a U, an order of the f orbitals can distort a crystal far more than it really does."], "values": {"is_altermagnet": false, "largest_spin_moment_within_a_sphere_μB": 0.89}, "structure": {"cell": {"a": 6.248, "b": 4.2, "c": 7.192, "beta": 112.39}, "sites": [["Cs", "1a", 0, 0, 0], ["Np", "1b", 0.3217, 0.5, 0.6867], ["Np", "1b", 0.6052, 0.5, 0.2996], ["O", "1a", 0.3193, 0, 0.6894], ["O", "1a", 0.6033, 0, 0.3036], ["O", "1b", 0.0074, 0.5, 0.6118], ["O", "1b", 0.3413, 0.5, 0.3747], ["O", "1b", 0.3628, 0.5, 0.9859], ["O", "1b", 0.6297, 0.5, 0.7551], ["O", "1b", 0.8336, 0.5, 0.2059]], "relaxed_in": "r²SCAN+U (U = 1 eV on Np)", "starting_structure": "a calculated one from the Alexandria database"}, "ground_state": {"method": "r²SCAN+U", "program": "dft", "energy_above_hull_meV_per_atom": 55, "magnetic_order": "antiferromagnetic"}, "notes_on_the_results": {"notes": ["In the calculated order, spins are opposed in all of the Np2–Np2 pairs at 4.20 Å. An element's sites are numbered as they come in the structure. The real crystal's pattern can be another.", "It isn't an altermagnet, since a translation takes one spin's atoms to the other's, which makes the two spins' bands the same at every k-point. None of the orders that were searched is one.", "The remaining notes are on the crystal's structure and ground state.", "The crystal's relaxation began in space group P2/m with 10 atoms in the primitive cell, and didn't keep that symmetry."]}}